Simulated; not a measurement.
{"material": "amorphous SiO₂/largely crystalline HfO₂ with an oxide layer of 75% P and 25% Ti", "family": "dipole layers between amorphous silica and largely crystalline hafnia", "design": {"dopant": "P", "codopant": "Ti", "share": 25}, "added_cations_1e14_per_cm2": {"P": 5.44, "Ti": 1.81}, "method": "Learned potentials made this structure. NEP89 quenched the two films, and PET-MAD relaxed them, and then, with every mass set to 25 u, melted the middle of the stack at 5000 K, held it at 3200 K for 4.5 ps, cooled it to 1400 K in 9 ps and then to 100 K, and relaxed it. r²SCAN at 500 eV (PAW, Γ point, dipole correction) then relaxed it for up to 12 steps, towards 0.12 eV/Å. Atoms tagged 0 stayed where the potentials put them, and those tagged 2 moved as one body. The undoped stacks' and crystalline oxides' values were calculated beforehand in the DFT code, with the same PAW files. A threshold shift is the vacuum step of a blank, which is the same stack with a layer of HfO₂, less this stack's. Each film's order is measured by the strongest Bragg peak of its outermost 12 cations, which is 1 in a perfect crystal. With only that many atoms, even a glass has a sizeable peak by chance. They are mostly atoms that are held during the melt, so either film can be less ordered nearer the layer. A cell counts only if a chain of bonds to oxygen joins the silica to the hafnia. By our own rule, a bond is within 1.25 times the sum of two covalent radii, or 3.1 Å for Ag, Cd, Hg, Tl, Pb, Bi and Po. This test wasn't applied to the blank's cells, or to those of the check against measurements. In trials with P alone, no chain of bonds joined the silica to the hafnia in 3 of 16 cells. The shift of such a cell is that of two separate faces with the oxide between them, and not of a bonded gate stack.", "check_against_measurements": "This method missed its check: for six elements, differences between mean shifts were 0.32 V off, where 0.25 was allowed and predicting no change gives 0.44. That supports a large change's direction, and not its size. The other quantities are unchecked. No measured shift was compared for P. Measured with Ti alone, in other stacks: about +0.25 V for 1 nm of its oxide (Maeng et al., Applied Physics Letters 96, 082905, 2010).", "limits": "There is no silicon channel, gate metal or fixed charge, and the layer was put at the interface by hand. The potentials have no explicit long-range electrostatics. PET-MAD's energies favour large dipoles more than r²SCAN's do, so it probably exaggerates differences between layers. The slab's free faces can set its gap. The melt's height is fixed by an assumed volume for each oxide, which the added thickness mostly repeats.", "zero_of_the_shifts": "The blank only adds HfO₂ to HfO₂, which should shift nothing, yet its vacuum step lies 0.26 ± 0.05 V from that of the stack with no layer, for an unknown cause. So the zero of these shifts is unsure by about that much, and those from the blank were mostly more negative than the measured ones.", "threshold_shift_of_all_cells_V": {"mean": -0.419, "standard_error": 0.09, "cells": 112, "mean_from_the_stack_with_no_layer": -0.178}, "r2SCAN": {"vacuum_step_hafnia_less_silica_eV": -1.169, "slab_gap_eV": 3.164, "highest_filled_state_shares": {"Si": 0.0, "O": 0.96, "Hf": 0.04, "P": 0.0, "Ti": 0.0}, "lowest_empty_state_shares": {"Si": 0.0, "O": 0.2, "Hf": 0.01, "P": 0.02, "Ti": 0.76}, "threshold_shift_V": -0.339, "largest_force_left_eV_per_angstrom": 0.107, "dopants": {"P": {"effective_coordination_number": 3.92, "oxygen_bond_angstrom": 1.537, "share_of_its_oxygens_on_Si": 0.17, "share_of_its_oxygens_on_Hf": 0.52}, "Ti": {"effective_coordination_number": 4.36, "oxygen_bond_angstrom": 1.855, "share_of_its_oxygens_on_Si": 0.0, "share_of_its_oxygens_on_Hf": 0.56}}, "strongest_Bragg_peak_of_the_outermost": {"Hf": 1.0, "Si": 0.7}, "fewest_bonds_to_cut_to_part_the_films": 3, "Si_O_Si_bridges": 46, "oxygens_on_one_Si": 4, "O_O_bonds": 0}, "structure_from_the_learned_potentials": {"cell_angstrom": [10.5, 10.5, 30.0], "elements": "Si O O O O O O Si O Si O O Si O Si Si O O O O O O O Si O Si Si Si O Si O O Si O Si O O O Si Si O O O O O O Si Si O O O O O O Si Si O O O O O Si Si O O O O Si O Si O Si O Hf Hf O Hf Hf Hf O O Hf Hf O O Hf Hf O Hf O O O O O O O Hf O Hf Hf O O O Hf O O O O O O Hf O O Hf O O O Hf O O O Hf O O O Hf O Hf O O O O O O O Hf Hf O Hf Hf O O O O O P O O P O O O P P O Ti O P O O P O O O O O Ti O O O O", "tags": "000101010101000101100110101010011100000101101001111000110010110010111110122221212221221211212122211112212211221111111222222112211121212112212111111111111111111111111111111", "positions_angstrom": [[4.192, 7.309, 6.237], [10.113, 2.678, 6.913], [5.676, 0.878, 5.115], [4.582, 4.566, 11.981], [7.445, 2.252, 6.621], [4.124, 7.089, 12.148], [2.158, 2.069, 6.392], [5.306, 8.113, 11.753], [2.629, 6.923, 6.01], [1.498, 2.61, 12.351], [1.363, 6.406, 8.338], [2.458, 5.865, 10.66], [7.486, 5.762, 8.572], [6.693, 7.176, 8.458], [5.198, 10.013, 5.934], [8.485, 0.283, 9.744], [8.448, 8.192, 6.371], [7.701, 5.605, 10.178], [0.022, 5.711, 10.583], [10.499, 6.681, 5.97], [5.989, 3.708, 5.247], [3.864, 2.785, 10.267], [0.921, 8.164, 10.538], [3.377, 1.341, 7.187], [10.125, 9.691, 12.804], [1.363, 6.176, 6.71], [9.842, 0.735, 13.312], [5.959, 2.256, 5.997], [5.282, 8.914, 14.896], [1.162, 3.162, 7.073], [6.44, 9.789, 6.955], [8.875, 5.581, 12.47], [1.203, 6.624, 9.946], [9.882, 10.364, 10.45], [8.837, 1.728, 7.218], [5.156, 6.067, 5.878], [8.263, 9.516, 8.774], [6.666, 4.734, 7.617], [5.213, 7.354, 9.075], [10.463, 5.405, 12.178], [4.788, 8.552, 5.331], [5.796, 2.21, 12.113], [4.846, 5.963, 9.808], [4.737, 2.256, 7.097], [7.243, 0.426, 10.805], [1.644, 3.34, 8.629], [6.424, 5.077, 6.023], [7.022, 1.127, 12.265], [8.575, 1.523, 12.632], [3.071, 2.666, 12.743], [0.689, 4.016, 12.532], [8.926, 6.031, 7.888], [8.643, 1.626, 8.825], [3.774, 10.405, 6.603], [4.378, 2.972, 11.809], [8.043, 6.592, 11.464], [4.245, 7.67, 7.835], [7.83, 5.786, 5.523], [5.184, 8.524, 10.183], [1.404, 4.589, 6.387], [2.565, 7.375, 14.751], [10.156, 8.981, 11.271], [8.938, 6.659, 6.378], [8.978, 0.225, 6.606], [0.735, 1.508, 13.207], [2.813, 1.052, 8.685], [8.95, 7.913, 11.171], [2.438, 2.321, 9.619], [1.408, 2.077, 10.824], [3.976, 5.813, 11.171], [6.662, 7.266, 12.003], [8.029, 9.513, 7.163], [3.133, 8.152, 17.722], [9.535, 1.376, 24.458], [4.288, 9.209, 23.357], [0.789, 7.77, 24.882], [6.036, 1.374, 24.459], [1.04, 2.128, 19.019], [9.535, 6.625, 24.457], [4.357, 4.353, 21.234], [2.537, 8.093, 23.065], [7.785, 9.212, 23.36], [2.537, 6.622, 24.454], [1.008, 1.486, 20.956], [0.783, 5.33, 24.824], [0.786, 3.959, 23.356], [7.579, 6.753, 18.076], [7.781, 5.332, 24.831], [2.552, 4.938, 20.612], [0.822, 9.209, 21.238], [7.787, 2.524, 24.884], [6.075, 10.322, 19.732], [6.037, 2.845, 23.069], [6.008, 7.398, 17.113], [7.788, 7.774, 24.885], [4.286, 7.771, 24.883], [7.785, 3.962, 23.358], [2.411, 3.426, 19.449], [6.974, 2.903, 17.628], [6.062, 8.596, 20.654], [7.791, 4.322, 21.178], [2.536, 2.842, 23.064], [4.284, 2.521, 24.883], [9.739, 8.442, 20.231], [7.782, 0.083, 24.833], [9.524, 0.123, 22.873], [0.494, 2.985, 15.739], [6.247, 6.751, 19.872], [0.789, 2.521, 24.882], [2.532, 0.118, 22.872], [8.616, 10.26, 17.746], [0.731, 8.298, 18.645], [9.292, 6.54, 19.686], [2.61, 0.057, 20.743], [9.556, 10.411, 19.56], [7.953, 8.914, 21.298], [9.533, 1.008, 14.937], [0.787, 9.209, 23.356], [9.535, 8.097, 23.069], [6.032, 0.122, 22.873], [0.783, 0.08, 24.826], [4.286, 3.96, 23.356], [2.533, 5.368, 22.871], [8.538, 2.946, 16.244], [4.543, 4.956, 18.517], [6.037, 6.622, 24.458], [6.03, 5.371, 22.871], [6.056, 4.738, 20.258], [9.518, 2.61, 19.68], [0.674, 4.447, 21.182], [4.287, 0.08, 24.828], [7.546, 4.725, 18.532], [6.037, 8.095, 23.069], [4.185, 9.067, 21.214], [9.524, 5.372, 22.872], [4.331, 7.628, 16.14], [9.479, 4.601, 20.11], [9.536, 2.846, 23.069], [2.536, 1.373, 24.456], [9.442, 1.184, 21.101], [4.286, 5.329, 24.827], [7.587, 1.56, 21.404], [6.092, 2.769, 19.482], [2.202, 0.556, 18.881], [4.292, 5.625, 16.069], [9.076, 7.801, 15.434], [4.248, 0.66, 14.336], [8.907, 6.72, 16.545], [5.189, 10.125, 13.931], [1.595, 6.289, 17.386], [0.181, 7.849, 15.134], [8.919, 9.172, 16.132], [1.931, 7.409, 18.376], [9.797, 2.103, 16.017], [5.325, 3.442, 16.673], [5.884, 1.305, 20.727], [10.109, 1.271, 17.305], [1.189, 6.823, 14.504], [2.384, 6.74, 19.703], [2.859, 3.832, 16.901], [4.254, 4.479, 17.094], [0.886, 5.446, 15.082], [6.653, 0.187, 13.582], [0.16, 4.2, 18.192], [8.287, 7.615, 14.226], [4.91, 9.483, 12.509], [1.136, 4.57, 16.754], [8.099, 8.576, 18.721], [4.114, 1.344, 21.059], [7.161, 0.966, 17.481], [0.799, 6.633, 12.993]]}, "structure_after_r2SCAN": {"cell_angstrom": [10.5, 10.5, 30.0], "elements": "Si O O O O O O Si O Si O O Si O Si Si O O O O O O O Si O Si Si Si O Si O O Si O Si O O O Si Si O O O O O O Si Si O O O O O O Si Si O O O O O Si Si O O O O Si O Si O Si O Hf Hf O Hf Hf Hf O O Hf Hf O O Hf Hf O Hf O O O O O O O Hf O Hf Hf O O O Hf O O O O O O Hf O O Hf O O O Hf O O O Hf O O O Hf O Hf O O O O O O O Hf Hf O Hf Hf O O O O O P O O P O O O P P O Ti O P O O P O O O O O Ti O O O O", "tags": "000101010101000101100110101010011100000101101001111000110010110010111110122221212221221211212122211112212211221111111222222112211121212112212111111111111111111111111111111", "positions_angstrom": [[4.192, 7.309, 6.237], [10.113, 2.678, 6.913], [5.676, 0.878, 5.115], [4.589, 4.47, 11.97], [7.445, 2.252, 6.621], [4.095, 6.978, 12.127], [2.158, 2.069, 6.392], [5.274, 8.013, 11.771], [2.629, 6.923, 6.01], [1.463, 2.448, 12.336], [1.363, 6.406, 8.338], [2.458, 5.73, 10.63], [7.486, 5.762, 8.572], [6.693, 7.176, 8.458], [5.198, 10.013, 5.934], [8.492, 0.273, 9.751], [8.448, 8.192, 6.371], [7.67, 5.542, 10.163], [0.03, 5.584, 10.561], [10.499, 6.681, 5.97], [5.989, 3.708, 5.247], [3.85, 2.734, 10.285], [0.912, 8.049, 10.553], [3.377, 1.341, 7.187], [10.11, 9.492, 12.782], [1.363, 6.176, 6.71], [9.842, 0.519, 13.313], [5.959, 2.256, 5.997], [5.259, 8.684, 14.932], [1.162, 3.162, 7.073], [6.44, 9.789, 6.955], [8.846, 5.437, 12.417], [1.204, 6.519, 9.951], [9.872, 10.288, 10.462], [8.837, 1.728, 7.218], [5.156, 6.067, 5.878], [8.263, 9.516, 8.774], [6.666, 4.734, 7.617], [5.213, 7.354, 9.075], [10.428, 5.225, 12.141], [4.788, 8.552, 5.331], [5.758, 2.075, 12.177], [4.844, 5.944, 9.786], [4.737, 2.256, 7.097], [7.259, 0.394, 10.827], [1.644, 3.34, 8.629], [6.424, 5.077, 6.023], [6.998, 0.995, 12.328], [8.551, 1.359, 12.739], [3.035, 2.559, 12.744], [0.586, 3.806, 12.487], [8.926, 6.031, 7.888], [8.643, 1.626, 8.825], [3.774, 10.405, 6.603], [4.36, 2.873, 11.835], [8.017, 6.498, 11.467], [4.245, 7.67, 7.835], [7.83, 5.786, 5.523], [5.173, 8.49, 10.216], [1.404, 4.589, 6.387], [2.589, 6.998, 14.791], [10.131, 8.865, 11.236], [8.938, 6.659, 6.378], [8.978, 0.225, 6.606], [0.72, 1.312, 13.164], [2.813, 1.052, 8.685], [8.921, 7.804, 11.115], [2.427, 2.304, 9.618], [1.398, 1.969, 10.793], [3.977, 5.708, 11.14], [6.641, 7.178, 12.014], [8.029, 9.513, 7.163], [3.166, 7.674, 17.768], [9.516, 0.753, 24.425], [4.268, 8.587, 23.324], [0.77, 7.148, 24.848], [6.017, 0.752, 24.425], [1.066, 1.61, 19.041], [9.516, 6.003, 24.424], [4.344, 3.802, 21.196], [2.518, 7.47, 23.031], [7.766, 8.59, 23.327], [2.518, 6.0, 24.421], [1.015, 0.934, 20.957], [0.764, 4.707, 24.79], [0.767, 3.336, 23.322], [7.58, 6.279, 18.06], [7.762, 4.709, 24.797], [2.529, 4.38, 20.594], [0.84, 8.615, 21.222], [7.768, 1.902, 24.851], [6.045, 9.759, 19.635], [6.018, 2.222, 23.036], [6.01, 7.033, 17.147], [7.769, 7.151, 24.851], [4.267, 7.148, 24.85], [7.766, 3.339, 23.325], [2.475, 2.89, 19.406], [6.995, 2.46, 17.58], [6.036, 8.068, 20.62], [7.773, 3.742, 21.148], [2.518, 2.22, 23.03], [4.265, 1.899, 24.849], [9.724, 7.914, 20.234], [7.762, -0.54, 24.8], [9.505, -0.5, 22.84], [0.587, 2.515, 15.767], [6.28, 6.228, 19.866], [0.77, 1.898, 24.849], [2.513, -0.504, 22.839], [8.648, 9.807, 17.785], [0.752, 7.804, 18.662], [9.293, 6.023, 19.669], [2.586, -0.524, 20.722], [9.567, 9.906, 19.604], [7.921, 8.342, 21.269], [9.604, 0.606, 14.953], [0.768, 8.586, 23.323], [9.516, 7.474, 23.036], [6.013, -0.501, 22.839], [0.764, -0.543, 24.792], [4.267, 3.337, 23.322], [2.514, 4.745, 22.838], [8.628, 2.523, 16.282], [4.646, 4.507, 18.457], [6.018, 6.0, 24.424], [6.011, 4.748, 22.838], [6.044, 4.219, 20.249], [9.508, 2.085, 19.657], [0.663, 3.84, 21.143], [4.268, -0.543, 24.795], [7.604, 4.225, 18.519], [6.018, 7.473, 23.036], [4.157, 8.485, 21.182], [9.505, 4.749, 22.838], [4.362, 7.289, 16.147], [9.458, 4.082, 20.082], [9.517, 2.224, 23.036], [2.518, 0.75, 24.422], [9.42, 0.708, 21.124], [4.267, 4.706, 24.794], [7.531, 0.955, 21.353], [6.07, 2.268, 19.404], [2.192, 0.023, 18.874], [4.354, 5.281, 16.038], [9.092, 7.417, 15.422], [4.26, 0.474, 14.468], [8.837, 6.292, 16.47], [5.167, 9.932, 14.007], [1.604, 5.852, 17.338], [0.205, 7.42, 15.208], [8.954, 8.766, 16.154], [1.947, 6.918, 18.376], [9.872, 1.666, 16.054], [5.419, 3.083, 16.552], [5.852, 0.776, 20.591], [10.165, 0.795, 17.32], [1.219, 6.43, 14.537], [2.377, 6.178, 19.675], [2.946, 3.448, 16.852], [4.339, 4.096, 17.017], [0.947, 5.018, 15.049], [6.625, 0.001, 13.61], [0.233, 3.724, 18.193], [8.345, 7.326, 14.175], [4.847, 9.347, 12.574], [1.196, 4.117, 16.741], [8.153, 8.073, 18.689], [4.117, 0.761, 21.034], [7.221, 0.528, 17.485], [0.819, 6.357, 13.019]]}, "notes_on_the_results": {"note": "This is one small cell. Its step scatters from cell to cell by 0.6 to 1.2 V, depending on the layer, so only the mean of many is a prediction. A state's shares are as the DFT code divides it among the atoms, and another division would give other shares. In 32 of the 112 cells in the mean, cutting 3 bonds or fewer would part the two films. The other 80 have a mean shift of −0.44 ± 0.11 V."}, "run_times": ["melt and quench of 2 cells with the learned potential PET-MAD, 64 runs (171 atoms): 2,286 to 6,537 s each on 4 vCPUs (AMD EPYC, Intel Xeon).", "r²SCAN relaxation, 127 runs (171 atoms): 95 to 1,172 s each on 16 vCPUs (AMD EPYC, Intel Xeon).", "HSE06 single point, 3 runs (171 atoms): 509 to 821 s each on 16 vCPUs (AMD EPYC, Intel Xeon)."]}